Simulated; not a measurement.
{"material": "amorphous Y₀.₈Zr₀.₂O₁.₆ on 4H-SiC", "family": "amorphous insulators on GaN and silicon carbide", "design": {"channel": "4H-SiC", "host": "Y", "guest": "Zr", "share": 0.2, "nitrogen": 0}, "what": "one cell of amorphous Y₀.₈Zr₀.₂O₁.₆", "formula": "Y32Zr8O64", "method": "Quenched from the melt with the learned potential PET-MAD, which also gave the vibrations, and relaxed with its cell in r²SCAN (our DFT code). The gap with vibrations is from one snapshot, so its difference from the gap at rest is noisy. A gap is at Γ. It passes over one filled level for every 20 anions, and up to as many empty ones that are spread over fewer than ten atoms. The optical permittivity is from r²SCAN in VASP.", "check_against_measurements": {"summary": "Barriers for holes were compared with 18 photoemission values from three groups, mostly of simple oxides on GaN. A change of insulator within one group's values was 0.63 eV off, against 1.03 eV for predicting no change, but among the metal oxides alone it was hardly better than predicting no change. Barriers for electrons failed the same check (1.6 eV off, no better than no change), and oxynitrides, the interface's own dipole and the other properties are unchecked.", "properties": {"barrier for holes": {"bar": "missed, with an error in a change of 0.63 eV, where 0.5 was allowed and predicting no change gives 1.03", "least_change_taken_as_resolved": "0.65 eV"}}, "failed": {"barrier for electrons": "an error in a change of 1.63 eV, against a bar of 0.50 and 1.60 for predicting no change"}}, "known_limit": "Against 12 measured cases on GaN and SiC, ten of this method's conduction edges were within about 0.8 eV, as often high as low. MgO's was about 3 eV too low, and that of an oxide of Al and Ti 1.5 eV too high. So a change in the barrier for electrons between insulators was no better than predicting none.", "caveats": ["By our own rule, a cell is partly crystallised if its cations' strongest Bragg peak is over half a perfect crystal's. Glassy ones have 0.15 to 0.4 of it, and some lie between.", "The hybrid's gaps of these glasses can miss those of real films by about 2 eV either way. Silica's is 9.9 eV against a measured 8.9 (Afanas'ev and Stesmans, 2000), and MgO's barriers on GaN are 2.3 eV for holes and 0.1 for electrons, against a measured 1.2 and 2.8 (Supardan and colleagues, 2019)."], "quench_ps": 13.8, "partly_crystallised": false, "density_g_cm3": 5.106, "optical_permittivity_zz": 3.925, "gap_ev": {"r2scan": 4.19, "hse06": 5.203, "dielectric_dependent_pbe0": 5.987, "dielectric_dependent_pbe0_with_vibrations": 5.621}, "cations": {"Y": {"anions_around": 6.438, "median_bond_angstrom": 2.291}, "Zr": {"anions_around": 6.0, "median_bond_angstrom": 2.109}}, "largest_force_left_ev_angstrom": 0.038, "structure_from_learned_potential": {"lattice_angstrom": [[11.418, 0.0, 0.0], [0.0, 11.418, 0.0], [0.0, 0.0, 11.418]], "sites_fractional": [["O", 0.0081, 0.0026, 0.9846], ["Y", 0.7026, 0.3817, 0.1447], ["Y", 0.5789, 0.9356, 0.4123], ["O", 0.4677, 0.7409, 0.9196], ["Y", 0.4627, 0.4316, 0.3601], ["O", 0.9318, 0.1938, 0.6923], ["O", 0.4889, 0.5546, 0.5254], ["Y", 0.1302, 0.3417, 0.9995], ["O", 0.6828, 0.0645, 0.7532], ["O", 0.803, 0.5831, 0.9214], ["Y", 0.6218, 0.4338, 0.632], ["O", 0.5185, 0.013, 0.9381], ["O", 0.2103, 0.7068, 0.7306], ["O", 0.2064, 0.2003, 0.8665], ["Zr", 0.0077, 0.3511, 0.2789], ["Y", 0.4773, 0.8706, 0.068], ["O", 0.2726, 0.2504, 0.1004], ["O", 0.3916, 0.0277, 0.433], ["Y", 0.8137, 0.6491, 0.7334], ["O", 0.2279, 0.8526, 0.5258], ["O", 0.6208, 0.5802, 0.761], ["Y", 0.0935, 0.8777, 0.1121], ["O", 0.6754, 0.745, 0.3716], ["Zr", 0.2852, 0.0115, 0.6048], ["O", 0.6638, 0.8711, 0.587], ["O", 0.4591, 0.7635, 0.6602], ["O", 0.2702, 0.9034, 0.9893], ["O", 0.3586, 0.2829, 0.4087], ["O", 0.0136, 0.6908, 0.5698], ["O", 0.4012, 0.5227, 0.1967], ["Y", 0.2314, 0.6043, 0.2159], ["Y", 0.8557, 0.3871, 0.886], ["Y", 0.5974, 0.1085, 0.1178], ["O", 0.8966, 0.6614, 0.2734], ["O", 0.764, 0.9801, 0.0499], ["O", 0.3721, 0.764, 0.1907], ["O", 0.2648, 0.193, 0.5989], ["Y", 0.5613, 0.9022, 0.7672], ["O", 0.434, 0.0301, 0.6809], ["Y", 0.333, 0.0937, 0.9751], ["Zr", 0.6234, 0.6327, 0.9301], ["O", 0.9838, 0.9346, 0.5149], ["O", 0.6511, 0.0944, 0.4844], ["O", 0.2702, 0.5107, 0.4129], ["O", 0.9738, 0.2414, 0.9352], ["Y", 0.086, 0.557, 0.7412], ["Y", 0.303, 0.162, 0.2651], ["O", 0.2868, 0.4413, 0.9195], ["Zr", 0.5879, 0.7097, 0.5477], ["Y", 0.785, 0.5576, 0.3859], ["Y", 0.4218, 0.3864, 0.0537], ["O", 0.7786, 0.3895, 0.5219], ["Y", 0.0192, 0.0706, 0.3582], ["Y", 0.2763, 0.7315, 0.9119], ["O", 0.4536, 0.2422, 0.9201], ["Y", 0.9619, 0.5936, 0.0595], ["O", 0.841, 0.3898, 0.3041], ["O", 0.5886, 0.4802, 0.0123], ["Y", 0.8759, 0.1379, 0.068], ["Zr", 0.9221, 0.3326, 0.587], ["O", 0.893, 0.1785, 0.4665], ["O", 0.93, 0.9527, 0.7418], ["O", 0.4524, 0.7694, 0.4218], ["O", 0.0349, 0.4038, 0.4661], ["Y", 0.3201, 0.6734, 0.5668], ["Y", 0.5349, 0.6722, 0.2505], ["O", 0.1521, 0.758, 0.2966], ["O", 0.9951, 0.197, 0.2025], ["Y", 0.8621, 0.8794, 0.9108], ["O", 0.6327, 0.5077, 0.2856], ["O", 0.4981, 0.2906, 0.6973], ["Y", 0.8169, 0.0413, 0.6099], ["Y", 0.78, 0.8366, 0.1889], ["Zr", 0.6119, 0.2047, 0.8321], ["Y", 0.4766, 0.1839, 0.5375], ["Y", 0.3016, 0.8738, 0.3363], ["Y", 0.9954, 0.7749, 0.3939], ["O", 0.6312, 0.7311, 0.0967], ["O", 0.2136, 0.4356, 0.6526], ["O", 0.9222, 0.7822, 0.0616], ["O", 0.8771, 0.4143, 0.0789], ["Y", 0.73, 0.2441, 0.3908], ["O", 0.917, 0.4695, 0.7071], ["O", 0.7059, 0.2325, 0.9842], ["Y", 0.0459, 0.103, 0.8185], ["O", 0.6054, 0.9385, 0.2267], ["O", 0.7085, 0.7885, 0.836], ["O", 0.1795, 0.0055, 0.263], ["O", 0.1511, 0.6872, 0.0543], ["Y", 0.3216, 0.3184, 0.7731], ["O", 0.5759, 0.3263, 0.4692], ["O", 0.1688, 0.9712, 0.7285], ["O", 0.5218, 0.2867, 0.1937], ["O", 0.7172, 0.3264, 0.7638], ["Zr", 0.2133, 0.3575, 0.4874], ["O", 0.0999, 0.4609, 0.1741], ["O", 0.0388, 0.4891, 0.9112], ["Zr", 0.0558, 0.8379, 0.6659], ["O", 0.1393, 0.24, 0.3649], ["O", 0.4081, 0.0454, 0.1509], ["O", 0.9784, 0.7354, 0.7974], ["O", 0.9408, 0.9225, 0.2645], ["O", 0.7339, 0.6103, 0.5636], ["O", 0.7438, 0.1872, 0.2108]]}, "structure_after_r2scan": {"lattice_angstrom": [[11.533, 0.249, 0.083], [0.249, 11.261, -0.056], [0.083, -0.056, 11.523]], "sites_fractional": [["O", 0.0123, 0.0001, 0.9824], ["Y", 0.7003, 0.3799, 0.1461], ["Y", 0.6093, 0.9102, 0.423], ["O", 0.4626, 0.734, 0.9307], ["Y", 0.4588, 0.4178, 0.3487], ["O", 0.9406, 0.2055, 0.6962], ["O", 0.4491, 0.5468, 0.5561], ["Y", 0.1344, 0.3465, 0.9922], ["O", 0.6936, 0.0713, 0.7551], ["O", 0.7898, 0.5812, 0.8969], ["Y", 0.6128, 0.4295, 0.6247], ["O", 0.5278, 0.0135, 0.9464], ["O", 0.195, 0.7102, 0.7387], ["O", 0.2125, 0.2106, 0.8585], ["Zr", 0.0062, 0.3588, 0.2815], ["Y", 0.4647, 0.8711, 0.0716], ["O", 0.2769, 0.257, 0.0881], ["O", 0.4031, 0.9987, 0.4712], ["Y", 0.7868, 0.6602, 0.7195], ["O", 0.2326, 0.83, 0.5257], ["O", 0.5955, 0.6058, 0.7511], ["Y", 0.0998, 0.8785, 0.1122], ["O", 0.7214, 0.7523, 0.3403], ["Zr", 0.3276, 0.9436, 0.6314], ["O", 0.6518, 0.8388, 0.6056], ["O", 0.4255, 0.8057, 0.6888], ["O", 0.2756, 0.9043, 0.987], ["O", 0.3573, 0.2671, 0.3955], ["O", 0.053, 0.6832, 0.5519], ["O", 0.4045, 0.5275, 0.1968], ["Y", 0.2301, 0.6008, 0.2156], ["Y", 0.8551, 0.3918, 0.8826], ["Y", 0.5986, 0.1066, 0.1168], ["O", 0.9364, 0.6123, 0.2798], ["O", 0.7678, 0.9891, 0.0447], ["O", 0.3785, 0.7675, 0.2044], ["O", 0.2783, 0.2337, 0.6034], ["Y", 0.5749, 0.9209, 0.7787], ["O", 0.4344, 0.0528, 0.7118], ["Y", 0.344, 0.1007, 0.9604], ["Zr", 0.6222, 0.6384, 0.9347], ["O", 0.9775, 0.9263, 0.5125], ["O", 0.6678, 0.0786, 0.4915], ["O", 0.2632, 0.5008, 0.4009], ["O", 0.9801, 0.2446, 0.939], ["Y", 0.0667, 0.5673, 0.7462], ["Y", 0.2929, 0.1657, 0.2483], ["O", 0.2867, 0.4609, 0.9174], ["Zr", 0.5414, 0.6955, 0.5914], ["Y", 0.7838, 0.5552, 0.3863], ["Y", 0.4226, 0.3962, 0.0475], ["O", 0.7719, 0.3856, 0.5183], ["Y", 0.0219, 0.0685, 0.355], ["Y", 0.2792, 0.7215, 0.9087], ["O", 0.4578, 0.2516, 0.9169], ["Y", 0.9658, 0.5887, 0.0737], ["O", 0.8367, 0.3802, 0.3029], ["O", 0.5884, 0.4855, 0.0144], ["Y", 0.8803, 0.1424, 0.0673], ["Zr", 0.9193, 0.3387, 0.5841], ["O", 0.8973, 0.1767, 0.4707], ["O", 0.942, 0.964, 0.7444], ["O", 0.4821, 0.7584, 0.4277], ["O", 0.0297, 0.4041, 0.4656], ["Y", 0.2594, 0.6297, 0.5545], ["Y", 0.5448, 0.6747, 0.2524], ["O", 0.1574, 0.7586, 0.3011], ["O", 0.9935, 0.1992, 0.206], ["Y", 0.8698, 0.88, 0.9052], ["O", 0.6292, 0.5052, 0.2955], ["O", 0.5015, 0.2933, 0.6982], ["Y", 0.8335, 0.0544, 0.6144], ["Y", 0.7771, 0.8486, 0.1771], ["Zr", 0.6166, 0.2165, 0.8318], ["Y", 0.4645, 0.1751, 0.5447], ["Y", 0.3066, 0.8701, 0.3508], ["Y", 0.993, 0.7633, 0.3844], ["O", 0.6328, 0.7348, 0.0938], ["O", 0.2045, 0.4612, 0.6421], ["O", 0.9221, 0.7777, 0.0576], ["O", 0.8644, 0.4275, 0.0749], ["Y", 0.7298, 0.2347, 0.3933], ["O", 0.9073, 0.4804, 0.6971], ["O", 0.7104, 0.2398, 0.9821], ["Y", 0.0565, 0.1053, 0.8185], ["O", 0.6024, 0.9433, 0.2318], ["O", 0.7083, 0.7971, 0.8496], ["O", 0.1876, 0.0023, 0.2662], ["O", 0.1561, 0.6895, 0.0568], ["Y", 0.3235, 0.3339, 0.7647], ["O", 0.5682, 0.3158, 0.4687], ["O", 0.1739, 0.9708, 0.7139], ["O", 0.5189, 0.2942, 0.1892], ["O", 0.7144, 0.3396, 0.7628], ["Zr", 0.2119, 0.3458, 0.4852], ["O", 0.104, 0.4528, 0.1663], ["O", 0.0302, 0.4923, 0.9118], ["Zr", 0.0608, 0.8412, 0.6546], ["O", 0.1357, 0.2373, 0.3632], ["O", 0.4076, 0.053, 0.1414], ["O", 0.9557, 0.7383, 0.765], ["O", 0.9479, 0.9195, 0.2578], ["O", 0.6984, 0.605, 0.5529], ["O", 0.7417, 0.1863, 0.2099]]}, "run_times": ["r²SCAN and HSE06 on the channel's crystal in our DFT code (8 atoms): 8 s on 16 vCPUs (Intel Xeon).", "melt, quench and vibrations of the glass with PET-MAD, 6 runs (104 atoms): 812 to 2,100 s each on 4 vCPUs (AMD EPYC, Intel Xeon).", "r²SCAN relaxation of the glass in our DFT code, 6 runs (104 atoms): 89 to 534 s each on 16 vCPUs (AMD EPYC).", "levels of the glass in our DFT code, once with HSE06 and twice with dielectric-dependent PBE0, 6 runs (104 atoms): 220 to 393 s each on 16 vCPUs (AMD EPYC).", "melt and quench of the insulator on the channel with PET-MAD, 10 runs (271 atoms): 787 to 5,941 s each on 16 vCPUs (AMD EPYC, Intel Xeon).", "r²SCAN relaxation of the stack in our DFT code, 10 runs (367 atoms): 215 to 687 s each on 16 vCPUs (AMD EPYC, Intel Xeon)."]}